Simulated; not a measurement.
{"formula": "Cs10CaSn12", "space_group": "I-43m", "property": "band gap under pressure", "method": {"name": "r²SCAN, from cells of slightly less and more volume with the shape and atoms relaxed, at 0 K", "program": "dft", "known_error": "In our tests of r²SCAN on nine mostly stiff crystals without moments, the gap's dE/d ln V was on average 1.0 eV from the measured one and its dE/dP 7 meV per GPa, though a soft crystal's error per GPa can be many times that."}, "notes": ["The slopes leave out spin–orbit coupling, which can change them.", "The remaining notes are on the crystal's structure and ground state.", "The gap in r²SCAN is typically 20 to 30% too narrow, by our tests."], "structure": {"cell": {"a": 12.784}, "sites": [["Cs", "8c", 0.2063, 0.2063, 0.2063], ["Cs", "12d", 0.25, 0.5, 0], ["Ca", "2a", 0, 0, 0], ["Sn", "24g", 0.0805, 0.0805, 0.7524]], "relaxed_in": "r²SCAN", "starting_structure": "a guess, made by putting other elements into another crystal's structure, and relaxing or resizing it with learned potentials"}, "values": {"gap_slope_with_pressure_meV_per_GPa": 78.2, "gap_slope_with_log_volume_eV": -1.23, "least_direct_gap_slope_with_log_volume_eV": -1.44, "hydrostatic_bulk_modulus_GPa": 15.7}, "ground_state": {"method": "r²SCAN", "program": "dft", "energy_above_hull_meV_per_atom": 12, "band_gap_eV": 1.24, "band_gap_with_spin_orbit_eV": 1.22, "magnetic_order": "none"}, "notes_on_the_results": {"notes": ["With 2% less and more volume (steps of 0.02 in ln V), and the shape and atoms relaxed, the pressure changes by +0.33 and −0.30 GPa, which is a bulk modulus of 15.7 GPa.", "The r²SCAN gap changes by +24 meV when squeezed and by −25 meV when stretched, so dE/d ln V is −1.23 eV and dE/dP is 78.2 meV per GPa.", "The least direct gap changes by +29 meV when squeezed and by −29 meV when stretched, so its dE/d ln V is −1.44 eV and its dE/dP is 91.5 meV per GPa."]}, "run_times": {"this_property": ["r²SCAN relaxation in a fixed cell, 3 runs (23 atoms, 32 k-points): from 31 s (3 steps) to 79 s (2 steps) on 16 vCPUs (Intel Xeon), summing to 2.9 min.", "r²SCAN single point with band energies, 3 runs (23 atoms, bands at 18 k-points): from 22 s (2×2×2 k-mesh) to 28 s (3×3×3 k-mesh) on 16 vCPUs (Intel Xeon), summing to 76 s.", "Together these used 66 vCPU-minutes."]}}